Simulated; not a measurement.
{"formula": "Sr4(CN2)N2", "space_group": "Pnma", "property": "phonon spectrum", "method": {"name": "harmonic phonons by finite displacements in r²SCAN", "program": "The DFT code for the forces and phonopy 4.13 for the interpolation, with our own scripts for the force constants and sums", "known_error": "In our tests of r²SCAN on insulators without moments, the highest optical frequency at Γ, without any longitudinal shift, was typically 1.3% from the measured one (91 crystals) and the entropy at 298 K 1.2% (62), with nine in ten within about 6 and 4%, but one soft polar mode was 30% too low."}, "notes": ["The force constants are from frozen waves at 8 distinct wavevectors, on a superlattice that is at least 7 Å across.", "The LO–TO splitting is from Born charges and ε∞ found by perturbation theory with r²SCAN.", "The optical frequencies at Γ are without the shift of the longitudinal modes.", "On a superlattice under 10 Å across the displacements may be off by 5% or more, since it has few of the long waves on which they rest.", "The sums over the modes are given whether or not the crystal survives to each temperature, and leave out anharmonicity and thermal expansion.", "An instability between the calculated wavevectors could be missed, as could a weak one to a uniform strain.", "The Debye temperature is that of a Debye spectrum with the same mean frequency, and can lie far from the usual one, which rests on the sound waves.", "The dispersion's lines are in the reciprocal axes of the conventional cell, and run from Γ up to the wave that doubles the primitive cell. A point with * is interpolated, which is least sure for the lowest branches, and can make a real mode imaginary. At ζ = 0 the longitudinal modes have their shift for that direction. On a superlattice under 10 Å across, a low mode with * can be off by half or more, as one was in our test of HfVGe. Only the lowest and the highest modes are listed, and … stands for the rest.", "Wavevectors q are in the reciprocal axes of the conventional cell.", "The remaining notes are on the crystal's structure and ground state.", "The gap in r²SCAN is typically 20 to 30% too narrow, by our tests."], "values": {"has_imaginary_modes": false, "highest_frequency_cm-1": 2059, "optical_frequencies_at_gamma_cm-1": [33, 36, 44, 46, 51, 61, 62, 64, 72, 81, 82, 84, 89, 91, 92, 92, 95, 96, 98, 99, 99, 99, 99, 101, 103, 108, 108, 109, 111, 113, 114, 116, 117, 121, 121, 122, 127, 129, 129, 130, 130, 136, 140, 142, 146, 148, 151, 154, 158, 162, 163, 170, 171, 182, 187, 191, 191, 195, 198, 201, 202, 241, 241, 250, 256, 261, 262, 263, 263, 285, 291, 293, 324, 325, 329, 329, 332, 336, 359, 360, 401, 403, 413, 418, 422, 423, 441, 453, 455, 646, 646, 646, 646, 676, 676, 677, 678, 1266, 1266, 1266, 1266, 2022, 2026, 2026, 2031], "highest_longitudinal_frequency_at_gamma_cm-1": 2059, "frequencies_at_zone_boundary_cm-1": {"q = (0, 0, 1/2)": [23, 23, 25, 25, 38, 38, 54, 54, 60, 60, 74, 74, 75, 75, 82, 82, 88, 88, 95, 95, 96, 96, 100, 100, 101, 101, 102, 102, 109, 109, 109, 109, 113, 113, 119, 119, 120, 120, 128, 128, 128, 128, 130, 130, 134, 134, 148, 148, 152, 152, 157, 157, 165, 165, 179, 179, 185, 185, 185, 185, 196, 196, 202, 202, 245, 245, 256, 256, 261, 261, 263, 263, 292, 292, 325, 325, 329, 329, 330, 330, 347, 347, 392, 392, 418, 418, 420, 420, 443, 443, 455, 455, 645, 645, 646, 646, 676, 676, 678, 678, 1266, 1266, 1266, 1266, 2024, 2024, 2034, 2034], "q = (1/2, 0, 0)": [27, 27, 28, 28, 48, 48, 53, 53, 64, 64, 78, 78, 79, 79, 82, 82, 87, 87, 88, 88, 98, 98, 99, 99, 100, 100, 104, 104, 109, 109, 110, 110, 113, 113, 113, 113, 119, 119, 120, 120, 128, 128, 129, 129, 131, 131, 149, 149, 152, 152, 162, 162, 162, 162, 176, 176, 189, 189, 190, 190, 201, 201, 202, 202, 241, 241, 253, 253, 262, 262, 263, 263, 292, 292, 325, 325, 328, 328, 329, 329, 354, 354, 396, 396, 413, 413, 421, 421, 438, 438, 464, 464, 646, 646, 646, 646, 676, 676, 678, 678, 1266, 1266, 1266, 1266, 2023, 2023, 2049, 2049], "q = (1/2, 0, 1/2)": [28, 28, 38, 38, 41, 41, 52, 52, 73, 73, 74, 74, 82, 82, 83, 83, 85, 85, 86, 86, 91, 91, 98, 98, 100, 100, 100, 100, 109, 109, 109, 109, 113, 113, 118, 118, 120, 120, 124, 124, 129, 129, 129, 129, 135, 135, 141, 141, 151, 151, 163, 163, 170, 170, 173, 173, 188, 188, 188, 188, 198, 198, 203, 203, 248, 248, 249, 249, 262, 262, 262, 262, 292, 292, 325, 325, 329, 329, 329, 329, 355, 355, 382, 382, 419, 419, 428, 428, 431, 431, 464, 464, 646, 646, 646, 646, 676, 676, 678, 678, 1266, 1266, 1266, 1266, 2023, 2023, 2045, 2045], "q = (0, 1/2, 1/2)": [55, 55, 76, 76, 95, 95, 96, 96, 103, 103, 104, 104, 105, 105, 112, 112, 112, 112, 113, 113, 117, 117, 118, 118, 121, 121, 127, 127, 132, 132, 136, 136, 138, 138, 147, 147, 155, 155, 157, 157, 161, 161, 164, 164, 169, 169, 170, 170, 175, 175, 176, 176, 180, 180, 186, 186, 189, 189, 190, 190, 201, 201, 214, 214, 242, 242, 243, 243, 278, 278, 282, 282, 284, 284, 294, 294, 300, 300, 304, 304, 311, 311, 332, 332, 418, 418, 424, 424, 434, 434, 445, 445, 652, 652, 652, 652, 676, 676, 676, 676, 1266, 1266, 1266, 1266, 1983, 1983, 1985, 1985], "q = (0, 1/2, 0)": [55, 55, 78, 78, 96, 96, 96, 96, 102, 102, 104, 104, 104, 104, 108, 108, 111, 111, 113, 113, 116, 116, 120, 120, 123, 123, 126, 126, 133, 133, 136, 136, 144, 144, 149, 149, 154, 154, 156, 156, 160, 160, 163, 163, 166, 166, 168, 168, 176, 176, 177, 177, 186, 186, 186, 186, 187, 187, 190, 190, 199, 199, 215, 215, 242, 242, 242, 242, 278, 278, 280, 280, 285, 285, 294, 294, 300, 300, 301, 301, 319, 319, 328, 328, 417, 417, 424, 424, 434, 434, 445, 445, 652, 652, 652, 652, 676, 676, 676, 676, 1266, 1266, 1266, 1266, 1984, 1984, 1985, 1985], "q = (1/2, 1/2, 1/2)": [64, 64, 64, 64, 97, 97, 97, 97, 104, 104, 104, 104, 109, 109, 109, 109, 110, 110, 110, 110, 118, 118, 118, 118, 125, 125, 125, 125, 132, 132, 132, 132, 144, 144, 144, 144, 155, 155, 155, 155, 162, 162, 162, 162, 170, 170, 170, 170, 175, 175, 175, 175, 185, 185, 185, 185, 189, 189, 189, 189, 206, 206, 206, 206, 242, 242, 242, 242, 280, 280, 280, 280, 291, 291, 291, 291, 300, 300, 300, 300, 321, 321, 321, 321, 421, 421, 421, 421, 440, 440, 440, 440, 652, 652, 652, 652, 676, 676, 676, 676, 1266, 1266, 1266, 1266, 1984, 1984, 1984, 1984], "q = (1/2, 1/2, 0)": [65, 65, 65, 65, 97, 97, 97, 97, 105, 105, 105, 105, 106, 106, 106, 106, 111, 111, 111, 111, 118, 118, 118, 118, 124, 124, 124, 124, 138, 138, 138, 138, 143, 143, 143, 143, 155, 155, 155, 155, 159, 159, 159, 159, 169, 169, 169, 169, 177, 177, 177, 177, 185, 185, 185, 185, 190, 190, 190, 190, 207, 207, 207, 207, 242, 242, 242, 242, 281, 281, 281, 281, 291, 291, 291, 291, 300, 300, 300, 300, 321, 321, 321, 321, 421, 421, 421, 421, 440, 440, 440, 440, 652, 652, 652, 652, 676, 676, 676, 676, 1266, 1266, 1266, 1266, 1984, 1984, 1984, 1984]}, "dispersion_cm-1": {"(ζ, 0, 0)": {"ζ = 0": [0, 0, 0, 33, 36, 44, 46, 51, 61, 62, 64, 72, 82, 82, 84, 89, 91, "…", 1266, 1266, 2022, 2026, 2031, 2059], "ζ = 1/4*": [14, 15, 34, 37, 39, 41, 48, 52, 57, 59, 72, 76, 81, 82, 84, "…", 1266, 2022, 2024, 2038, 2056], "ζ = 1/2": [27, 27, 28, 28, 48, 48, 53, 53, 64, 64, 78, 78, 79, 79, 82, 82, 87, 87, 88, 88, 98, 98, 99, 99, 100, 100, 104, 104, 109, 109, "…", 678, 678, 1266, 1266, 1266, 1266, 2023, 2023, 2049, 2049]}, "(0, ζ, 0)": {"ζ = 0": [0, 0, 0, 33, 36, 44, 46, 51, 61, 62, 64, 72, 81, 82, 84, 89, 91, "…", 1266, 1266, 2022, 2026, 2026, 2031], "ζ = 1/4*": [38, 56, 56, 56, 63, 66, 67, 74, 84, 85, 90, 92, 93, 95, 99, 102, "…", 1266, 2002, 2002, 2003, 2005], "ζ = 1/2": [55, 55, 78, 78, 95, 95, 96, 96, 102, 102, 104, 104, 104, 104, 109, 109, 111, 111, 113, 113, 116, 116, 120, 120, 123, 123, 126, 126, 133, 133, "…", 676, 676, 1266, 1266, 1266, 1266, 1984, 1984, 1985, 1985]}, "(0, 0, ζ)": {"ζ = 0": [0, 0, 0, 33, 44, 46, 46, 51, 61, 62, 64, 72, 81, 82, 84, 89, 92, "…", 1266, 2022, 2026, 2031, 2036], "ζ = 1/4*": [12, 13, 19, 35, 38, 42, 48, 54, 60, 61, 68, 73, 79, 80, 86, "…", 1266, 1266, 2022, 2026, 2032, 2035], "ζ = 1/2": [23, 23, 25, 25, 38, 38, 54, 54, 60, 60, 74, 74, 75, 75, 82, 82, 88, 88, 95, 95, 96, 96, 100, 100, 101, 101, 102, 102, 109, 109, "…", 678, 678, 1266, 1266, 1266, 1266, 2024, 2024, 2034, 2034]}}, "density_of_states": {"bin_width_cm-1": 200, "percent_of_modes": [58, 21, 7, 7, 0, 0, 4, 0, 0, 2, 2]}, "mean_frequency_cm-1": 334, "mean_frequency_by_element_cm-1": {"Sr": 131, "C": 834, "N": 411}, "debye_temperature_of_the_mean_frequency_K": 640, "widest_gap_cm-1": 716, "branch_groups": [{"branches": 64, "range_cm-1": [0, 215], "kinetic_energy_percent": {"Sr": 72, "N": 24}}, {"branches": 28, "range_cm-1": [239, 467], "kinetic_energy_percent": {"N": 91}}, {"branches": 4, "range_cm-1": [645, 652], "kinetic_energy_percent": {"C": 70, "N": 30}}, {"branches": 4, "range_cm-1": [676, 678], "kinetic_energy_percent": {"C": 75, "N": 25}}, {"branches": 4, "range_cm-1": [1264, 1267], "kinetic_energy_percent": {"N": 100}}, {"branches": 4, "range_cm-1": [1983, 2059], "kinetic_energy_percent": {"C": 70, "N": 30}}], "zero_point_energy_meV_per_atom": 62.1, "vibrational_free_energy_meV_per_atom": {"50 K": 62, "100 K": 59, "200 K": 43, "298 K": 19, "600 K": -93, "1000 K": -297}, "vibrational_entropy_J_per_K_mol_atoms": {"50 K": 2.8, "100 K": 9.1, "200 K": 19.8, "298 K": 27.5, "600 K": 42.8, "1000 K": 54.8}, "isochoric_heat_capacity_J_per_K_mol_atoms": {"50 K": 5.8, "100 K": 12.4, "200 K": 18.1, "298 K": 20.4, "600 K": 22.9, "1000 K": 24.0}, "isochoric_specific_heat_at_298_K_J_per_g_K": 0.438, "mean_on_site_force_constant_N_per_m": {"Sr": 106, "C": 820, "N": 268}, "rms_displacement_along_one_axis_at_298_K_Å": {"Sr": 0.101, "C": 0.116, "N": 0.129}, "rms_displacement_along_one_axis_at_0_K_Å": {"Sr": 0.042, "C": 0.064, "N": 0.072}, "rms_displacement_by_axis_at_298_K_Å": {"Sr": {"a": 0.1, "b": 0.095, "c": 0.107}, "C": {"a": 0.118, "b": 0.112, "c": 0.117}, "N": {"a": 0.113, "b": 0.134, "c": 0.14}}}, "structure": {"cell": {"a": 12.27, "b": 3.815, "c": 14.417}, "sites": [["Sr", "4c", 0.0946, 0.25, 0.185], ["Sr", "4c", 0.1591, 0.25, 0.7607], ["Sr", "4c", 0.3752, 0.25, 0.4674], ["Sr", "4c", 0.3866, 0.25, 0.9028], ["C", "4c", 0.3515, 0.25, 0.097], ["N", "4c", 0.013, 0.25, 0.8795], ["N", "4c", 0.2204, 0.25, 0.3302], ["N", "4c", 0.2598, 0.25, 0.0622], ["N", "4c", 0.4448, 0.25, 0.1298]], "relaxed_in": "r²SCAN", "starting_structure": "a measured one from the Crystallography Open Database"}, "ground_state": {"method": "r²SCAN", "program": "dft", "energy_above_hull_meV_per_atom": 0, "magnetic_order": "none"}, "notes_on_the_results": {"notes": ["The zone's boundary is listed only where a wave doubles the cell. The softest mode there has 83% of its kinetic energy on Sr and 15% on N, and moves the atoms mostly along b. N moves furthest."]}, "run_times": {"this_property": ["r²SCAN single point, 149 runs: from 21 s (36 atoms, 48 k-points) to 1.7 min (72 atoms, 24 k-points) on 16 vCPUs, summing to 2.6 h.", "r²SCAN DFPT permittivity and Born charges with their ground state (36 atoms, 24 k-points, further k-points of its own for the field's response): 82 s on 16 vCPUs (AMD EPYC).", "phonopy, phonon spectrum and thermal properties from given force constants (36 atoms): 13 s on 4 vCPUs (Intel Xeon).", "phonopy, phonon density of states from given force constants (36 atoms): 2 s on 4 vCPUs (Intel Xeon).", "phonopy, phonon dispersion from given force constants (36 atoms): 2 s on 4 vCPUs (Intel Xeon).", "Together these used 43 vCPU-hours."]}}